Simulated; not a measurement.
{"material": "amorphous Hf₀.₉Si₀.₁O₂ on Si", "family": "amorphous insulators on silicon, germanium and other cubic channels", "design": {"channel": "Si", "host": "Hf", "guest": "Si", "share": 0.1, "nitrogen": 0}, "what": "one periodic stack of amorphous Hf₀.₉Si₀.₁O₂ and Si(001), with two interfaces", "formula": "Hf34O92Si92", "method": "A stack is periodic, with two abrupt interfaces on Si(001), and has no native oxide, interlayer, hydrogen or fixed charge. The insulator has just enough extra anions to take the electrons of the faces' cut bonds. The insulator was melted and quenched between the faces by the learned potential PET-MAD, with every mass set to 25 u, under restraints that keep the channel whole, its back bonds free of anions, the anions apart and the film unpolarised. Then r²SCAN relaxed it for up to about eight steps at one k-point, with the channel's inner planes held, and lined up the two sides by the potentials at their atoms. The insulator's edges are medians over 6 cells of the glass alone, which PET-MAD quenched and r²SCAN relaxed. They are from PBE0 with 1/ε∞ of exact exchange, in one snapshot of PET-MAD's zero-point and 300 K vibrations. The channel's edges are HSE06's at r²SCAN's lattice, with the valence edge raised as spin–orbit coupling raises r²SCAN's. The code is our DFT code, but for the channel's lattice and spin–orbit shift and the glass's ε∞, which are VASP's.", "check_against_measurements": {"summary": "This method failed its check, against internal photoemission from one group on 12 channels and photoemission from seven groups on silicon. Between channels, a change in the insulator's conduction edge over the channel's valence edge was 0.68 eV off (root mean square), where 0.5 was allowed and predicting no change gives 0.70. A change of insulator was 0.69 eV off for electrons, against 0.64, and 0.87 for holes, against 0.92. Without silica, both were about twice as far off as predicting no change. Against internal photoemission, the conduction edges of insulators other than silica lay 0.5 eV too low on silicon, on average, and 0.5 eV too high on germanium. Barriers for holes were 0.7 eV too high on average, and Al₂O₃'s and HfO₂'s on silicon 0.9 to 2.3 eV too high. Nine of the alloy channels weren't compared, SiGe among them. The channel's gap, which the barrier for electrons subtracts, is unchecked, as are the density, the permittivity and the bonds.", "properties": {}}, "caveats": ["The potential feels no long-range field, and it sets where the ions near the interface end up, and so the interface's dipole. Melting eight pairs again in r²SCAN moved their mean barriers by up to 0.7 eV, and the standard errors leave that out.", "A stack has a gap if r²SCAN gives it over 0.3 eV at its one k-point. The others are averaged in, and the mean is unsound if they are the majority.", "By our own rule, a cell is partly crystallised if its cations' strongest Bragg peak is over half a perfect crystal's. Glassy ones have 0.15 to 0.4 of it, and some lie between.", "The hybrid's gaps of these glasses can miss those of real films by about 2 eV either way. Silica's is 9.9 eV against a measured 8.9 (Afanas'ev and Stesmans, 2000)."], "against_photoemission": "In this design's mean, the insulator's conduction edge over the channel's valence edge is within 0.1 eV of one group's measured value, and the barrier for holes is 0.54 eV above one group's measured value.", "this_stack": {"electron_barrier_ev": 1.635, "hole_barrier_ev": 3.727, "r2scan_gap_at_one_k_point_ev": 1.149}, "mean_of_all_stacks": {"electron_barrier_ev": 1.473, "hole_barrier_ev": 3.889, "percent_with_a_gap": 100.0}, "partly_crystallised": false, "strongest_bragg_peak_of_the_cations": 0.387, "mean_atom_of_the_channel_faces": {"bonds_to_insulator_anions": 2.0, "bonds_to_insulator_cations": 0.0, "bonds_along_the_face": 0.0, "share_with_under_four_bonds": 0.0}, "largest_force_left_ev_angstrom": 0.544, "quench_ps": 13.8, "structure_from_learned_potential": {"lattice_angstrom": [[10.88, 0.0, 0.0], [0.0, 10.88, 0.0], [0.0, 0.0, 30.687]], "sites_fractional": [["Si", 0.9765, 0.968, 0.4464], ["Si", 0.2539, 0.2767, 0.4445], ["Si", 0.976, 0.4729, 0.4389], ["Si", 0.2758, 0.7567, 0.445], ["Si", 0.475, 0.9719, 0.4418], ["Si", 0.7702, 0.2653, 0.4436], ["Si", 0.4934, 0.4504, 0.4515], ["Si", 0.763, 0.762, 0.4459], ["Si", 0.1221, 0.3742, 0.3949], ["Si", 0.3649, 0.1231, 0.4028], ["Si", 0.1254, 0.8649, 0.4025], ["Si", 0.3892, 0.6125, 0.4048], ["Si", 0.6253, 0.3637, 0.3987], ["Si", 0.8773, 0.1182, 0.4019], ["Si", 0.6229, 0.8692, 0.3998], ["Si", 0.8667, 0.6209, 0.3999], ["Si", 0.9971, 0.2435, 0.3544], ["Si", 0.2445, 0.9971, 0.3566], ["Si", 0.9976, 0.746, 0.3561], ["Si", 0.2543, 0.5033, 0.3557], ["Si", 0.4941, 0.243, 0.3557], ["Si", 0.7482, 0.9989, 0.3561], ["Si", 0.4989, 0.7437, 0.356], ["Si", 0.744, 0.4973, 0.3549], ["Si", 0.125, 0.125, 0.3102], ["Si", 0.375, 0.375, 0.3102], ["Si", 0.125, 0.625, 0.3102], ["Si", 0.375, 0.875, 0.3102], ["Si", 0.625, 0.125, 0.3102], ["Si", 0.875, 0.375, 0.3102], ["Si", 0.625, 0.625, 0.3102], ["Si", 0.875, 0.875, 0.3102], ["Si", 0.0, 0.0, 0.2659], ["Si", 0.25, 0.25, 0.2659], ["Si", 0.0, 0.5, 0.2659], ["Si", 0.25, 0.75, 0.2659], ["Si", 0.5, 0.0, 0.2659], ["Si", 0.75, 0.25, 0.2659], ["Si", 0.5, 0.5, 0.2659], ["Si", 0.75, 0.75, 0.2659], ["Si", 0.125, 0.375, 0.2216], ["Si", 0.375, 0.125, 0.2216], ["Si", 0.125, 0.875, 0.2216], ["Si", 0.375, 0.625, 0.2216], ["Si", 0.625, 0.375, 0.2216], ["Si", 0.875, 0.125, 0.2216], ["Si", 0.625, 0.875, 0.2216], ["Si", 0.875, 0.625, 0.2216], ["Si", 0.0, 0.25, 0.1773], ["Si", 0.25, 0.0, 0.1773], ["Si", 0.0, 0.75, 0.1773], ["Si", 0.25, 0.5, 0.1773], ["Si", 0.5, 0.25, 0.1773], ["Si", 0.75, 0.0, 0.1773], ["Si", 0.5, 0.75, 0.1773], ["Si", 0.75, 0.5, 0.1773], ["Si", 0.125, 0.125, 0.133], ["Si", 0.375, 0.375, 0.133], ["Si", 0.125, 0.625, 0.133], ["Si", 0.375, 0.875, 0.133], ["Si", 0.625, 0.125, 0.133], ["Si", 0.875, 0.375, 0.133], ["Si", 0.625, 0.625, 0.133], ["Si", 0.875, 0.875, 0.133], ["Si", 0.9984, 0.0006, 0.0888], ["Si", 0.2511, 0.2498, 0.09], ["Si", 0.999, 0.5014, 0.0884], ["Si", 0.2517, 0.7473, 0.0872], ["Si", 0.5, 0.0029, 0.0879], ["Si", 0.7475, 0.2524, 0.0868], ["Si", 0.4991, 0.5013, 0.0868], ["Si", 0.7489, 0.7539, 0.0919], ["Si", 0.1257, 0.3725, 0.0463], ["Si", 0.3802, 0.1341, 0.0441], ["Si", 0.1223, 0.8717, 0.045], ["Si", 0.3735, 0.6241, 0.0399], ["Si", 0.6267, 0.3799, 0.0405], ["Si", 0.8761, 0.1285, 0.0436], ["Si", 0.6351, 0.881, 0.0464], ["Si", 0.872, 0.6349, 0.0481], ["Si", 0.025, 0.2292, 0.0005], ["Si", 0.2309, 0.0213, 0.007], ["Si", 0.9744, 0.7707, 0.0003], ["Si", 0.2565, 0.4728, 0.998], ["Si", 0.477, 0.2811, 0.9962], ["Si", 0.7761, 0.9842, 0.9994], ["Si", 0.5371, 0.7335, 0.005], ["Si", 0.747, 0.5246, 0.001], ["O", 0.5977, 0.9088, 0.5825], ["Hf", 0.4004, 0.9457, 0.7237], ["O", 0.7935, 0.6838, 0.6102], ["O", 0.2464, 0.3872, 0.8421], ["Hf", 0.7897, 0.7123, 0.8496], ["O", 0.6546, 0.877, 0.7178], ["O", 0.2806, 0.6126, 0.8033], ["O", 0.6441, 0.7539, 0.885], ["O", 0.1778, 0.2704, 0.4904], ["O", 0.8776, 0.6062, 0.7004], ["O", 0.0295, 0.1991, 0.8287], ["Hf", 0.6629, 0.5276, 0.6114], ["O", 0.9294, 0.8171, 0.858], ["O", 0.5354, 0.3929, 0.6016], ["Hf", 0.7188, 0.7716, 0.5578], ["O", 0.9164, 0.389, 0.7265], ["Si", 0.6129, 0.7721, 0.7529], ["Hf", 0.4366, 0.0129, 0.5449], ["O", 0.0135, 0.0226, 0.8888], ["O", 0.2196, 0.5645, 0.6896], ["O", 0.7571, 0.3966, 0.6524], ["Hf", 0.9885, 0.2667, 0.7723], ["Hf", 0.6378, 0.3145, 0.5408], ["Hf", 0.2187, 0.4902, 0.6262], ["O", 0.5979, 0.6682, 0.6564], ["O", 0.9666, 0.1125, 0.7329], ["O", 0.507, 0.001, 0.8978], ["O", 0.274, 0.1269, 0.6284], ["O", 0.4283, 0.8796, 0.6647], ["O", 0.1491, 0.5623, 0.5663], ["O", 0.7728, 0.2018, 0.5785], ["O", 0.2539, 0.3445, 0.5787], ["O", 0.0937, 0.6768, 0.7441], ["O", 0.5065, 0.1791, 0.5629], ["Si", 0.1081, 0.4464, 0.8427], ["Hf", 0.0373, 0.5217, 0.7067], ["O", 0.0069, 0.0013, 0.4972], ["O", 0.365, 0.3729, 0.4563], ["O", 0.0396, 0.467, 0.644], ["O", 0.3494, 0.6902, 0.9221], ["O", 0.4885, 0.0002, 0.7787], ["Hf", 0.465, 0.7642, 0.6175], ["O", 0.7269, 0.0395, 0.953], ["O", 0.7628, 0.5585, 0.8121], ["O", 0.3981, 0.834, 0.8528], ["O", 0.3133, 0.1088, 0.7159], ["Hf", 0.5392, 0.6287, 0.9131], ["O", 0.5568, 0.4376, 0.4994], ["O", 0.3713, 0.3825, 0.9824], ["O", 0.5104, 0.8049, 0.9588], ["Hf", 0.3408, 0.3052, 0.7256], ["O", 0.3172, 0.6529, 0.6126], ["O", 0.7622, 0.4354, 0.5672], ["Si", 0.0516, 0.9057, 0.8586], ["Hf", 0.1605, 0.1693, 0.5786], ["O", 0.8753, 0.3692, 0.4544], ["Hf", 0.14, 0.1292, 0.6854], ["O", 0.3709, 0.8698, 0.4558], ["O", 0.1502, 0.282, 0.7313], ["O", 0.8543, 0.4819, 0.9673], ["O", 0.4424, 0.5719, 0.8606], ["O", 0.4379, 0.2663, 0.7823], ["O", 0.8532, 0.5753, 0.8863], ["Hf", 0.6227, 0.2307, 0.7908], ["O", 0.0087, 0.3871, 0.8788], ["O", 0.2397, 0.7049, 0.4931], ["O", 0.533, 0.2281, 0.9506], ["Hf", 0.8204, 0.0151, 0.7091], ["O", 0.2608, 0.8443, 0.7431], ["O", 0.8702, 0.8646, 0.4523], ["O", 0.0483, 0.2191, 0.6386], ["Hf", 0.7643, 0.742, 0.6774], ["Si", 0.9799, 0.9479, 0.5463], ["Hf", 0.6691, 0.2568, 0.6844], ["Hf", 0.7516, 0.4213, 0.8625], ["O", 0.115, 0.5798, 0.8695], ["O", 0.5247, 0.0124, 0.4898], ["O", 0.7246, 0.7255, 0.4956], ["O", 0.8315, 0.927, 0.5573], ["O", 0.8761, 0.8785, 0.9868], ["O", 0.0434, 0.5165, 0.4834], ["O", 0.6457, 0.3725, 0.7384], ["Hf", 0.0686, 0.8613, 0.7456], ["O", 0.6357, 0.479, 0.9077], ["O", 0.8168, 0.1528, 0.6587], ["O", 0.0226, 0.0501, 0.5801], ["O", 0.5848, 0.3727, 0.8332], ["O", 0.6307, 0.622, 0.982], ["O", 0.5757, 0.6597, 0.5725], ["Hf", 0.5431, 0.9329, 0.8335], ["O", 0.2722, 0.0757, 0.5395], ["O", 0.7846, 0.2461, 0.8907], ["O", 0.0096, 0.6992, 0.9561], ["O", 0.1018, 0.9564, 0.6905], ["Hf", 0.2938, 0.6551, 0.7418], ["O", 0.6378, 0.1025, 0.8404], ["Hf", 0.2149, 0.7333, 0.5548], ["O", 0.3787, 0.4765, 0.7503], ["Hf", 0.404, 0.4404, 0.8157], ["O", 0.4881, 0.2754, 0.6869], ["O", 0.0119, 0.3119, 0.5612], ["O", 0.7081, 0.2283, 0.4896], ["Hf", 0.4258, 0.2488, 0.6234], ["O", 0.0587, 0.823, 0.5547], ["O", 0.0759, 0.9248, 0.8063], ["Hf", 0.6355, 0.1342, 0.9107], ["Hf", 0.9995, 0.5333, 0.9297], ["O", 0.0492, 0.444, 0.7944], ["O", 0.1637, 0.4972, 0.958], ["O", 0.6612, 0.8095, 0.8025], ["Hf", 0.7229, 0.0453, 0.6077], ["O", 0.3642, 0.8467, 0.5666], ["O", 0.1281, 0.1221, 0.9945], ["O", 0.8029, 0.3178, 0.8001], ["O", 0.6979, 0.1358, 0.7363], ["Hf", 0.3789, 0.8793, 0.9202], ["Hf", 0.8963, 0.3059, 0.6142], ["Hf", 0.1237, 0.4132, 0.5277], ["O", 0.5844, 0.1303, 0.6399], ["O", 0.8889, 0.8504, 0.7277], ["Hf", 0.7752, 0.4892, 0.7515], ["O", 0.6857, 0.6518, 0.7367], ["Hf", 0.9676, 0.1981, 0.8893], ["Hf", 0.2705, 0.6853, 0.8625], ["O", 0.1739, 0.8398, 0.8802], ["O", 0.992, 0.2625, 0.9507], ["O", 0.3008, 0.3549, 0.6605], ["O", 0.7909, 0.9186, 0.6511], ["O", 0.4667, 0.7514, 0.7491], ["O", 0.2839, 0.9703, 0.9614]]}, "structure_after_r2scan": {"lattice_angstrom": [[10.88, 0.0, 0.0], [0.0, 10.88, 0.0], [0.0, 0.0, 30.687]], "sites_fractional": [["Si", 0.9767, 0.9752, 0.4426], ["Si", 0.2536, 0.284, 0.4451], ["Si", 0.9715, 0.4807, 0.4341], ["Si", 0.2758, 0.7622, 0.4425], ["Si", 0.4752, 0.978, 0.4435], ["Si", 0.7699, 0.2723, 0.4399], ["Si", 0.4912, 0.4609, 0.4469], ["Si", 0.764, 0.7708, 0.4434], ["Si", 0.1221, 0.3774, 0.3945], ["Si", 0.3642, 0.1275, 0.4043], ["Si", 0.1262, 0.8695, 0.4011], ["Si", 0.3872, 0.6175, 0.403], ["Si", 0.6231, 0.3685, 0.3963], ["Si", 0.8764, 0.123, 0.3999], ["Si", 0.6218, 0.8775, 0.3998], ["Si", 0.8623, 0.6277, 0.3973], ["Si", 0.9989, 0.2459, 0.3535], ["Si", 0.2474, 0.0002, 0.3563], ["Si", 0.9986, 0.7487, 0.355], ["Si", 0.2549, 0.504, 0.3548], ["Si", 0.4933, 0.2434, 0.3553], ["Si", 0.749, 0.0007, 0.355], ["Si", 0.5009, 0.7477, 0.3555], ["Si", 0.7441, 0.4988, 0.3532], ["Si", 0.125, 0.125, 0.3102], ["Si", 0.375, 0.375, 0.3102], ["Si", 0.125, 0.625, 0.3102], ["Si", 0.375, 0.875, 0.3102], ["Si", 0.625, 0.125, 0.3102], ["Si", 0.875, 0.375, 0.3102], ["Si", 0.625, 0.625, 0.3102], ["Si", 0.875, 0.875, 0.3102], ["Si", 0.0, 0.0, 0.2659], ["Si", 0.25, 0.25, 0.2659], ["Si", 0.0, 0.5, 0.2659], ["Si", 0.25, 0.75, 0.2659], ["Si", 0.5, 0.0, 0.2659], ["Si", 0.75, 0.25, 0.2659], ["Si", 0.5, 0.5, 0.2659], ["Si", 0.75, 0.75, 0.2659], ["Si", 0.125, 0.375, 0.2216], ["Si", 0.375, 0.125, 0.2216], ["Si", 0.125, 0.875, 0.2216], ["Si", 0.375, 0.625, 0.2216], ["Si", 0.625, 0.375, 0.2216], ["Si", 0.875, 0.125, 0.2216], ["Si", 0.625, 0.875, 0.2216], ["Si", 0.875, 0.625, 0.2216], ["Si", 0.0, 0.25, 0.1773], ["Si", 0.25, 0.0, 0.1773], ["Si", 0.0, 0.75, 0.1773], ["Si", 0.25, 0.5, 0.1773], ["Si", 0.5, 0.25, 0.1773], ["Si", 0.75, 0.0, 0.1773], ["Si", 0.5, 0.75, 0.1773], ["Si", 0.75, 0.5, 0.1773], ["Si", 0.125, 0.125, 0.133], ["Si", 0.375, 0.375, 0.133], ["Si", 0.125, 0.625, 0.133], ["Si", 0.375, 0.875, 0.133], ["Si", 0.625, 0.125, 0.133], ["Si", 0.875, 0.375, 0.133], ["Si", 0.625, 0.625, 0.133], ["Si", 0.875, 0.875, 0.133], ["Si", 0.001, 0.9975, 0.089], ["Si", 0.2514, 0.2485, 0.09], ["Si", 0.9992, 0.5015, 0.0884], ["Si", 0.2508, 0.7488, 0.087], ["Si", 0.5003, 0.0024, 0.0877], ["Si", 0.7481, 0.2508, 0.0875], ["Si", 0.5006, 0.4995, 0.087], ["Si", 0.7506, 0.7539, 0.0916], ["Si", 0.1236, 0.3693, 0.0466], ["Si", 0.38, 0.1332, 0.0432], ["Si", 0.1242, 0.873, 0.0428], ["Si", 0.3729, 0.6226, 0.0409], ["Si", 0.628, 0.3767, 0.0405], ["Si", 0.8767, 0.125, 0.0454], ["Si", 0.6362, 0.8816, 0.0459], ["Si", 0.8745, 0.636, 0.0471], ["Si", 0.0227, 0.2235, 0.0019], ["Si", 0.2324, 0.0238, 0.0043], ["Si", 0.9722, 0.7759, 0.9989], ["Si", 0.2555, 0.4726, 0.0001], ["Si", 0.4747, 0.2831, 0.9962], ["Si", 0.7759, 0.9885, 0.9989], ["Si", 0.5405, 0.7263, 0.0071], ["Si", 0.7472, 0.5229, 0.0015], ["O", 0.595, 0.9304, 0.5803], ["Hf", 0.3751, 0.9637, 0.7152], ["O", 0.7828, 0.7134, 0.6073], ["O", 0.2518, 0.3929, 0.8394], ["Hf", 0.7698, 0.7153, 0.8493], ["O", 0.6199, 0.8957, 0.7141], ["O", 0.2704, 0.6343, 0.8004], ["O", 0.6269, 0.7408, 0.8864], ["O", 0.1772, 0.286, 0.4925], ["O", 0.8491, 0.6336, 0.693], ["O", 0.0113, 0.2158, 0.8288], ["Hf", 0.6653, 0.5489, 0.6064], ["O", 0.8913, 0.8415, 0.8476], ["O", 0.5351, 0.4215, 0.5967], ["Hf", 0.7122, 0.7965, 0.5539], ["O", 0.9146, 0.4342, 0.7293], ["Si", 0.5821, 0.7936, 0.7504], ["Hf", 0.4239, 0.042, 0.5457], ["O", 0.9943, 0.0299, 0.8847], ["O", 0.1971, 0.5916, 0.6825], ["O", 0.7551, 0.4145, 0.6478], ["Hf", 0.9763, 0.3036, 0.7764], ["Hf", 0.6401, 0.3357, 0.5347], ["Hf", 0.2081, 0.511, 0.6209], ["O", 0.5822, 0.6857, 0.652], ["O", 0.9417, 0.1666, 0.7317], ["O", 0.5277, 0.0042, 0.8964], ["O", 0.3066, 0.139, 0.6019], ["O", 0.4136, 0.9002, 0.6574], ["O", 0.1309, 0.5888, 0.5642], ["O", 0.7751, 0.2233, 0.5728], ["O", 0.2514, 0.3737, 0.5726], ["O", 0.0698, 0.6883, 0.7418], ["O", 0.5015, 0.2155, 0.5529], ["Si", 0.1162, 0.4507, 0.8485], ["Hf", 0.0113, 0.5548, 0.6964], ["O", 0.0041, 0.0202, 0.4926], ["O", 0.3649, 0.3809, 0.456], ["O", 0.0225, 0.4853, 0.6361], ["O", 0.342, 0.7089, 0.9195], ["O", 0.4537, 0.0195, 0.7725], ["Hf", 0.4576, 0.7817, 0.6113], ["O", 0.7304, 0.0548, 0.9532], ["O", 0.7432, 0.5764, 0.8076], ["O", 0.3786, 0.8669, 0.8544], ["O", 0.2776, 0.1226, 0.7042], ["Hf", 0.522, 0.6194, 0.9137], ["O", 0.5607, 0.4589, 0.494], ["O", 0.3706, 0.386, 0.9812], ["O", 0.5159, 0.797, 0.9607], ["Hf", 0.3276, 0.3214, 0.7186], ["O", 0.3124, 0.6676, 0.6064], ["O", 0.7641, 0.4608, 0.5624], ["Si", 0.0194, 0.9202, 0.8502], ["Hf", 0.1726, 0.1909, 0.5591], ["O", 0.8752, 0.3757, 0.4516], ["Hf", 0.0945, 0.1623, 0.6901], ["O", 0.3739, 0.8707, 0.4538], ["O", 0.1386, 0.3084, 0.7316], ["O", 0.8471, 0.4877, 0.9641], ["O", 0.4293, 0.5836, 0.8582], ["O", 0.4266, 0.2868, 0.7743], ["O", 0.8519, 0.5747, 0.8805], ["Hf", 0.609, 0.251, 0.7837], ["O", 0.0363, 0.3829, 0.8873], ["O", 0.2368, 0.7099, 0.4909], ["O", 0.5298, 0.2312, 0.9497], ["Hf", 0.8224, 0.0383, 0.7057], ["O", 0.2274, 0.8624, 0.7285], ["O", 0.8749, 0.8688, 0.4509], ["O", 0.0462, 0.2423, 0.6365], ["Hf", 0.735, 0.7714, 0.6745], ["Si", 0.9801, 0.9732, 0.5424], ["Hf", 0.6607, 0.2739, 0.6779], ["Hf", 0.7379, 0.4306, 0.8575], ["O", 0.1248, 0.5831, 0.8744], ["O", 0.5215, 0.0156, 0.4922], ["O", 0.7245, 0.7377, 0.4934], ["O", 0.8328, 0.9519, 0.555], ["O", 0.874, 0.8828, 0.9844], ["O", 0.0372, 0.5361, 0.4774], ["O", 0.6368, 0.3928, 0.731], ["Hf", 0.0393, 0.8718, 0.7426], ["O", 0.6216, 0.4726, 0.9038], ["O", 0.8135, 0.1727, 0.6535], ["O", 0.0314, 0.0813, 0.573], ["O", 0.5731, 0.3984, 0.824], ["O", 0.6272, 0.6128, 0.9828], ["O", 0.5716, 0.6817, 0.5677], ["Hf", 0.5175, 0.9637, 0.8276], ["O", 0.2677, 0.0811, 0.5208], ["O", 0.7806, 0.2589, 0.8859], ["O", 0.0063, 0.7083, 0.9534], ["O", 0.0257, 0.9901, 0.6911], ["Hf", 0.2695, 0.6715, 0.7378], ["O", 0.6136, 0.1296, 0.8347], ["Hf", 0.21, 0.7542, 0.5512], ["O", 0.3555, 0.496, 0.7432], ["Hf", 0.3943, 0.4626, 0.8094], ["O", 0.4765, 0.2803, 0.6815], ["O", 0.0096, 0.3378, 0.5555], ["O", 0.7052, 0.2378, 0.4857], ["Hf", 0.424, 0.2779, 0.6149], ["O", 0.058, 0.8487, 0.5518], ["O", 0.0452, 0.9543, 0.7987], ["Hf", 0.6376, 0.1465, 0.91], ["Hf", 0.999, 0.5396, 0.9307], ["O", 0.0401, 0.4609, 0.8041], ["O", 0.158, 0.5043, 0.9619], ["O", 0.6235, 0.8284, 0.8009], ["Hf", 0.7243, 0.067, 0.6024], ["O", 0.3555, 0.8686, 0.5631], ["O", 0.1308, 0.1247, 0.9898], ["O", 0.7889, 0.3359, 0.796], ["O", 0.6861, 0.1538, 0.73], ["Hf", 0.4022, 0.8876, 0.9223], ["Hf", 0.8975, 0.3269, 0.6087], ["Hf", 0.1174, 0.4455, 0.5237], ["O", 0.5832, 0.1602, 0.6291], ["O", 0.856, 0.8681, 0.73], ["Hf", 0.7554, 0.5177, 0.7462], ["O", 0.658, 0.6745, 0.7344], ["Hf", 0.9604, 0.2069, 0.891], ["Hf", 0.2599, 0.7087, 0.8604], ["O", 0.1331, 0.8364, 0.8655], ["O", 0.969, 0.2558, 0.9543], ["O", 0.2928, 0.375, 0.6545], ["O", 0.7761, 0.9427, 0.6498], ["O", 0.435, 0.7717, 0.7444], ["O", 0.2906, 0.9758, 0.9583]]}, "definitions": "The barrier for holes is the channel's valence edge less the insulator's, and that for electrons is the insulator's conduction edge less the channel's. By our own rule, the glass's valence edge passes over one filled level for every 20 anions, which in oxides usually puts it 0.2 to 0.7 eV under the highest, and with nitrogen can put it further. Its conduction edge passes over up to as many empty levels that are spread over fewer than ten atoms.", "run_times": ["r²SCAN and HSE06 on the channel's crystal in our DFT code (8 atoms): 26 s on 16 vCPUs (Intel Xeon).", "melt, quench and vibrations of the glass with PET-MAD, 6 runs (99 atoms): 1,576 to 2,757 s each on 4 vCPUs (AMD EPYC).", "r²SCAN relaxation of the glass in our DFT code, 6 runs (99 atoms): 158 to 299 s each on 16 vCPUs (AMD EPYC, Intel Xeon).", "levels of the glass in our DFT code, once with HSE06 and twice with dielectric-dependent PBE0, 6 runs (99 atoms): 419 to 753 s each on 16 vCPUs (AMD EPYC, Intel Xeon).", "melt and quench of the insulator on the channel with PET-MAD, 10 runs (218 atoms): 436 to 1,356 s each on 16 vCPUs (AMD EPYC, Intel Xeon).", "r²SCAN relaxation of the stack in our DFT code, 10 runs (218 atoms): 200 to 692 s each on 16 vCPUs (AMD EPYC, Intel Xeon)."]}